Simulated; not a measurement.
{"formula": "MnPtTe4", "space_group": "C2/m", "property": "plasma frequency and Fermi velocity", "method": {"name": "r²SCAN+rVV10", "program": "The DFT code and BoltzTraP2 26.3.1", "known_error": "In our tests on 28 metals, its plasma frequencies missed the measured ones by 13% in the median and were mostly too high, most of all in the magnets Fe and FeSn, at 1.7 and 2.6 times the measured."}, "notes": ["BoltzTraP2 interpolated the bands from 551 irreducible k-points. The sums over the Fermi surface are at 300 K, without spin–orbit coupling. The plasma frequency is Drude's, unscreened. All electrons are taken to have one mean free path λ, which isn't calculated. Correlations that make electrons heavier are left out.", "These are the figures of the magnetic order that is given, and can change much with that order.", "The remaining notes are on the crystal's structure and ground state.", "r²SCAN+rVV10 can give a metal moments that are too large, or that the real one lacks, and can choose the wrong order."], "values": {"plasma_frequency_eV": 3.06, "rms_fermi_velocity_1e5_m_per_s": 5.5, "resistivity_times_mean_free_path_1e-16_ohm_m2": 31.4, "lowest_plasma_frequency_eV": 2.9, "highest_plasma_frequency_eV": 3.24, "resistivity_times_mean_free_path_along_best_axis_1e-16_ohm_m2": 27.1, "resistivity_times_mean_free_path_along_worst_axis_1e-16_ohm_m2": 39.2}, "structure": {"cell": {"a": 12.946, "b": 3.988, "c": 6.974, "beta": 120.98}, "sites": [["Mn", "2a", 0, 0, 0], ["Pt", "2d", 0, 0.5, 0.5], ["Te", "4i", 0.1261, 0, 0.7844], ["Te", "4i", 0.369, 0, 0.7044]], "relaxed_in": "r²SCAN+rVV10", "starting_structure": "a calculated one from the Alexandria database"}, "ground_state": {"method": "r²SCAN+rVV10", "program": "dft", "energy_above_hull_meV_per_atom": 25, "magnetic_order": "antiferromagnetic"}, "notes_on_the_results": {"notes": ["The plasma frequency is 3.24 eV at 22° from [101], 3.03 along b and 2.90 at 15° from [10−1], with a root mean square of 3.06. On their own k-mesh, these sums have 0.30 states per eV and atom at the Fermi level.", "The resistivity times λ is 27.1 × 10⁻¹⁶ Ω m² at 28° from the normal to the ab plane, 30.1 along b and 39.2 at 8° from [10−1], with a harmonic mean of 31.4."]}, "run_times": {"this_property": ["r²SCAN+rVV10 single point with band energies, 6 runs (12 atoms, 320 k-points, spin-polarised): from 34 s (bands at 82 k-points) to 94 s (bands at 320 k-points) on 16 vCPUs (AMD EPYC), summing to 6.2 min.", "BoltzTraP2, band interpolation and Boltzmann transport, 3 runs (12 atoms, 18 bands): from 8 s (551 irreducible k-points) to 11 s (198 irreducible k-points) on 4 vCPUs (AMD EPYC), summing to 29 s.", "Together these used 1.7 vCPU-hours."]}}